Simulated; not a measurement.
{"formula": "Y2HfZrP4", "space_group": "P2/m", "property": "plasma frequency and Fermi velocity", "method": {"name": "r²SCAN", "program": "The DFT code and BoltzTraP2 26.3.1", "known_error": "In our tests on 28 metals, its plasma frequencies missed the measured ones by 13% in the median and were mostly too high, most of all in the magnets Fe and FeSn, at 1.7 and 2.6 times the measured."}, "notes": ["BoltzTraP2 interpolated the bands from 2610 irreducible k-points. The sums over the Fermi surface are at 300 K, without spin–orbit coupling. The plasma frequency is Drude's, unscreened. All electrons are taken to have one mean free path λ, which isn't calculated. Correlations that make electrons heavier are left out."], "structure": {"cell": {"a": 6.652, "b": 3.84, "c": 6.716, "beta": 109.28}, "sites": [["Y", "1a", 0, 0, 0], ["Y", "1e", 0.5, 0.5, 0], ["Hf", "1f", 0, 0.5, 0.5], ["Zr", "1g", 0.5, 0, 0.5], ["P", "2m", 0.2418, 0, 0.732], ["P", "2n", 0.2534, 0.5, 0.2665]], "relaxed_in": "r²SCAN", "starting_structure": "a calculated one from the Alexandria database"}, "values": {"plasma_frequency_eV": 4.93, "rms_fermi_velocity_1e5_m_per_s": 7.16, "resistivity_times_mean_free_path_1e-16_ohm_m2": 15.3, "lowest_plasma_frequency_eV": 4.78, "highest_plasma_frequency_eV": 5.07, "resistivity_times_mean_free_path_along_best_axis_1e-16_ohm_m2": 14.6, "resistivity_times_mean_free_path_along_worst_axis_1e-16_ohm_m2": 16.0}, "ground_state": {"method": "r²SCAN", "program": "dft", "energy_above_hull_meV_per_atom": 18, "magnetic_order": "none"}, "notes_on_the_results": {"notes": ["The plasma frequency is 5.07 eV at 4° from a, 4.94 along b and 4.78 at 4° from the normal to the ab plane, with a root mean square of 4.93. On their own k-mesh, these sums have 0.37 states per eV and atom at the Fermi level.", "The resistivity times λ is 14.6 × 10⁻¹⁶ Ω m² at 5° from a, 15.3 along b and 16.0 at 5° from the normal to the ab plane, with a harmonic mean of 15.3."]}, "run_times": {"this_property": ["r²SCAN single point with band energies, 8 runs (8 atoms, 250 k-points): from 9 s (bands at 126 k-points) to 23 s (bands at 1,305 k-points) on 16 vCPUs, summing to 2.0 min.", "BoltzTraP2, band interpolation and Boltzmann transport, 4 runs (8 atoms, 4 bands): from 4 s (360 irreducible k-points) to 29 s (2,610 irreducible k-points) on 4 vCPUs (AMD EPYC), summing to 43 s.", "Together these used 35 vCPU-minutes."]}}